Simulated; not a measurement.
{"material": "amorphous SiO₂/largely crystalline HfO₂ with an oxide layer of 75% Ti and 25% Mo", "family": "dipole layers between amorphous silica and largely crystalline hafnia", "design": {"dopant": "Ti", "codopant": "Mo", "share": 25}, "added_cations_1e14_per_cm2": {"Mo": 1.81, "Ti": 5.44}, "method": "Learned potentials made this structure. NEP89 quenched the two films, and PET-MAD relaxed them, and then, with every mass set to 25 u, melted the middle of the stack at 5000 K, held it at 3200 K for 4.5 ps, cooled it to 1400 K in 9 ps and then to 100 K, and relaxed it. r²SCAN at 500 eV (PAW, Γ point, dipole correction) then relaxed it for up to 12 steps, towards 0.12 eV/Å. Atoms tagged 0 stayed where the potentials put them, and those tagged 2 moved as one body. The undoped stacks' and crystalline oxides' values were calculated beforehand in the DFT code, with the same PAW files. A threshold shift is the vacuum step of a blank, which is the same stack with a layer of HfO₂, less this stack's.", "check_against_measurements": "This method missed its check: for six elements, differences between mean shifts were 0.32 V off, where 0.25 was allowed and predicting no change gives 0.44. That supports a large change's direction, and not its size. The other quantities are unchecked. No measured shift was compared for Mo. Measured with Ti alone, in other stacks: about +0.25 V for 1 nm of its oxide (Maeng et al., Applied Physics Letters 96, 082905, 2010).", "limits": "There is no silicon channel, gate metal or fixed charge, and the layer was put at the interface by hand. The potentials have no explicit long-range electrostatics. PET-MAD's energies favour large dipoles more than r²SCAN's do, so it probably exaggerates differences between layers. The slab's free faces can set its gap. The melt's height is fixed by an assumed volume for each oxide, which the added thickness mostly repeats.", "note": "This is one small glass. Its step scatters from glass to glass by 0.6 to 1.2 V, depending on the layer, so only the mean of many is a prediction. A state's shares are as the DFT code divides it among the atoms, and another division would give other shares.", "zero_of_the_shifts": "The blank only adds HfO₂ to HfO₂, which should shift nothing, yet its vacuum step lies 0.26 ± 0.05 V from that of the stack with no layer, for an unknown cause. So the zero of these shifts is unsure by about that much, and those from the blank were mostly more negative than the measured ones. This layer's mean shift is negative from the blank and positive from the stack with no layer, so the calculation doesn't show which way it moves a threshold.", "threshold_shift_of_all_cells_V": {"mean": -0.128, "standard_error": 0.061, "cells": 125, "mean_from_the_stack_with_no_layer": 0.131}, "r2SCAN": {"vacuum_step_hafnia_less_silica_eV": -1.513, "slab_gap_eV": 2.411, "highest_filled_state_shares": {"O": 0.95, "Si": 0.01, "Hf": 0.03, "Mo": 0.0, "Ti": 0.01}, "lowest_empty_state_shares": {"O": 0.36, "Si": 0.01, "Hf": 0.01, "Mo": 0.58, "Ti": 0.04}, "threshold_shift_V": -0.383, "largest_force_left_eV_per_angstrom": 0.103, "dopants": {"Mo": {"effective_coordination_number": 4.73, "oxygen_bond_angstrom": 1.847, "share_of_its_oxygens_on_Si": 0.3, "share_of_its_oxygens_on_Hf": 0.3}, "Ti": {"effective_coordination_number": 4.45, "oxygen_bond_angstrom": 1.868, "share_of_its_oxygens_on_Si": 0.39, "share_of_its_oxygens_on_Hf": 0.43}}, "Si_O_Si_bridges": 40, "oxygens_on_one_Si": 16, "O_O_bonds": 0}, "structure_from_the_learned_potentials": {"cell_angstrom": [10.5, 10.5, 30.0], "elements": "O O O O Si Si O Si Si Si Si O O Si O O O O Si O O O Si O O O Si Si O Si Si Si Si O O O O Si O O O Si O Si O O O O Si O O O O O O Si Si O Si O O O O O Si O O O O Si O O Hf O O O O O O O O O O O O O O Hf O Hf O Hf O O Hf O O O O O Hf Hf O Hf O O O O O Hf O Hf Hf Hf O Hf O Hf O Hf O O O O O O Hf Hf Hf O Hf O O O Hf Hf Hf O O O O Hf Hf O O O O O Mo O Ti O O O Ti Mo O O Ti Ti O O O O O O Ti Ti O O", "tags": "11100110101111110100100100100100010101110111101110000011010011101010010111211112112221122211221212112121222222211222121212121112221211212112111211111111111111111111111111", "positions_angstrom": [[9.593, 8.607, 16.343], [1.249, 9.03, 12.133], [0.365, 2.333, 20.332], [1.158, 9.436, 7.54], [10.282, 9.322, 8.346], [6.419, 6.867, 12.701], [2.714, 0.3, 10.726], [3.871, 9.848, 6.854], [1.864, 2.27, 19.679], [7.702, 5.45, 6.806], [3.952, 0.169, 9.696], [3.659, 6.652, 10.611], [1.108, 7.092, 10.31], [9.395, 6.609, 12.922], [3.797, 9.174, 12.499], [1.793, 4.796, 11.417], [6.388, 6.367, 6.606], [10.368, 2.839, 11.717], [8.786, 3.986, 9.199], [4.925, 8.612, 6.684], [10.228, 4.508, 9.702], [4.45, 1.598, 9.176], [5.206, 7.167, 7.367], [7.856, 6.505, 13.335], [5.641, 7.363, 8.932], [8.546, 9.056, 5.766], [8.312, 9.626, 16.011], [4.771, 2.083, 7.662], [7.656, 3.997, 6.071], [2.231, 5.928, 10.325], [1.164, 9.407, 5.928], [3.706, 4.853, 8.262], [9.131, 0.048, 6.169], [4.931, 4.844, 9.339], [3.899, 6.18, 7.327], [8.071, 3.306, 10.507], [9.299, 10.493, 7.799], [0.254, 4.338, 11.247], [4.0, 10.227, 15.23], [6.385, 8.409, 12.195], [9.624, 7.906, 7.886], [8.743, 2.669, 11.85], [6.991, 1.886, 14.655], [7.638, 3.41, 14.576], [5.18, 9.884, 10.387], [0.422, 7.996, 5.52], [8.438, 1.121, 12.199], [6.173, 6.052, 11.31], [5.175, 6.272, 10.076], [3.931, 3.467, 7.431], [6.352, 2.299, 7.53], [4.395, 0.877, 6.619], [0.125, 0.099, 5.463], [2.744, 9.601, 5.67], [6.3, 4.309, 14.786], [2.476, 10.038, 12.13], [9.46, 7.758, 6.25], [7.853, 9.55, 14.459], [7.792, 2.586, 6.877], [8.871, 6.288, 6.03], [9.34, 0.44, 16.107], [8.672, 3.594, 15.749], [1.811, 6.365, 16.966], [8.246, 1.367, 5.887], [5.278, 9.527, 11.95], [8.867, 2.793, 8.088], [5.77, 0.345, 12.727], [2.251, 5.004, 8.961], [7.91, 5.144, 8.411], [0.322, 8.31, 11.041], [3.472, 9.816, 8.442], [10.414, 9.399, 9.933], [2.408, 4.091, 17.005], [3.056, 7.778, 18.858], [1.351, 9.536, 24.534], [5.716, 7.859, 18.8], [4.374, 2.152, 14.015], [2.604, 0.818, 19.645], [5.602, 6.118, 20.629], [6.594, 6.038, 24.537], [3.086, 9.354, 20.921], [3.329, 2.361, 16.188], [1.666, 7.786, 22.718], [9.409, 9.541, 24.485], [9.405, 6.045, 24.492], [0.199, 0.094, 18.352], [0.709, 4.218, 16.03], [5.446, 0.788, 24.106], [4.196, 4.295, 22.524], [8.038, 6.041, 23.015], [8.255, 7.835, 18.952], [4.477, 7.78, 20.43], [4.196, 0.788, 22.52], [6.922, 4.29, 22.722], [6.901, 6.23, 18.917], [6.921, 0.789, 22.721], [3.046, 6.103, 20.897], [4.152, 6.048, 24.483], [8.551, 3.777, 18.577], [4.175, 4.681, 16.037], [5.45, 4.29, 24.109], [4.508, 0.682, 20.438], [6.92, 7.79, 22.724], [4.49, 4.403, 20.351], [1.669, 0.788, 22.717], [9.448, 0.79, 22.531], [9.408, 2.539, 24.486], [6.595, 9.54, 24.537], [1.666, 4.292, 22.712], [2.784, 9.537, 23.001], [4.153, 9.541, 24.474], [9.475, 0.745, 20.395], [1.746, 9.438, 19.408], [0.203, 0.788, 24.112], [9.447, 4.292, 22.532], [5.446, 7.789, 24.11], [8.157, 0.815, 18.918], [0.204, 4.289, 24.113], [0.286, 6.024, 20.792], [0.201, 7.787, 24.116], [0.238, 9.604, 20.73], [1.35, 6.034, 24.536], [8.244, 9.55, 20.85], [1.351, 2.542, 24.529], [4.322, 7.506, 16.151], [3.241, 4.814, 18.739], [6.824, 2.455, 18.928], [2.786, 6.04, 23.004], [8.036, 9.54, 23.014], [4.153, 2.54, 24.474], [9.598, 4.268, 20.334], [6.595, 2.539, 24.533], [5.444, 2.5, 20.523], [5.596, 9.503, 20.708], [8.038, 2.539, 23.012], [9.603, 7.765, 20.416], [2.785, 2.541, 22.999], [6.013, 4.36, 18.977], [8.323, 2.556, 20.869], [9.448, 7.786, 22.531], [8.287, 5.875, 20.631], [1.684, 6.123, 19.334], [6.964, 9.536, 19.047], [4.195, 7.788, 22.522], [9.385, 6.076, 16.897], [7.122, 9.537, 17.016], [6.031, 2.573, 17.04], [9.534, 7.836, 11.874], [0.499, 10.137, 16.606], [5.623, 0.655, 18.797], [2.845, 7.99, 16.895], [2.871, 2.958, 20.772], [2.182, 0.688, 13.233], [1.304, 0.884, 15.648], [0.152, 6.97, 15.979], [3.152, 1.098, 14.769], [0.402, 4.665, 18.696], [1.36, 8.54, 15.725], [7.34, 0.518, 13.52], [5.415, 6.067, 15.627], [9.868, 5.316, 12.137], [6.637, 6.143, 16.876], [0.536, 7.8, 18.931], [5.36, 6.631, 13.856], [10.317, 6.731, 14.244], [1.794, 2.617, 18.147], [9.696, 4.314, 17.077], [5.128, 3.048, 15.652], [2.351, 9.754, 17.462], [8.194, 3.557, 13.086]]}, "structure_after_r2SCAN": {"cell_angstrom": [10.5, 10.5, 30.0], "elements": "O O O O Si Si O Si Si Si Si O O Si O O O O Si O O O Si O O O Si Si O Si Si Si Si O O O O Si O O O Si O Si O O O O Si O O O O O O Si Si O Si O O O O O Si O O O O Si O O Hf O O O O O O O O O O O O O O Hf O Hf O Hf O O Hf O O O O O Hf Hf O Hf O O O O O Hf O Hf Hf Hf O Hf O Hf O Hf O O O O O O Hf Hf Hf O Hf O O O Hf Hf Hf O O O O Hf Hf O O O O O Mo O Ti O O O Ti Mo O O Ti Ti O O O O O O Ti Ti O O", "tags": "11100110101111110100100100100100010101110111101110000011010011101010010111211112112221122211221212112121222222211222121212121112221211212112111211111111111111111111111111", "positions_angstrom": [[9.327, 8.871, 16.46], [1.247, 9.124, 12.161], [-0.18, 2.751, 20.459], [1.158, 9.436, 7.54], [10.282, 9.322, 8.346], [6.339, 7.061, 12.805], [2.708, 0.345, 10.747], [3.871, 9.848, 6.854], [1.342, 2.735, 19.852], [7.702, 5.45, 6.806], [3.934, 0.179, 9.705], [3.582, 6.717, 10.57], [1.051, 7.134, 10.342], [9.332, 6.782, 12.984], [3.777, 9.296, 12.603], [1.74, 4.856, 11.433], [6.388, 6.367, 6.606], [10.247, 3.004, 11.934], [8.786, 3.986, 9.199], [4.925, 8.612, 6.684], [10.2, 4.525, 9.77], [4.45, 1.598, 9.176], [5.206, 7.167, 7.367], [7.787, 6.644, 13.367], [5.641, 7.363, 8.932], [8.546, 9.056, 5.766], [8.022, 9.874, 16.191], [4.771, 2.083, 7.662], [7.656, 3.997, 6.071], [2.171, 5.96, 10.308], [1.164, 9.407, 5.928], [3.706, 4.853, 8.262], [9.131, 0.048, 6.169], [4.903, 4.889, 9.383], [3.899, 6.18, 7.327], [8.054, 3.386, 10.559], [9.299, 10.493, 7.799], [0.18, 4.444, 11.343], [3.69, 10.615, 15.55], [6.377, 8.608, 12.32], [9.624, 7.906, 7.886], [8.612, 2.848, 12.01], [6.876, 2.073, 14.822], [7.413, 3.624, 14.725], [5.145, 9.917, 10.447], [0.422, 7.996, 5.52], [8.319, 1.308, 12.402], [6.021, 6.235, 11.428], [5.115, 6.337, 10.109], [3.931, 3.467, 7.431], [6.352, 2.299, 7.53], [4.395, 0.877, 6.619], [0.125, 0.099, 5.463], [2.744, 9.601, 5.67], [6.071, 4.534, 14.972], [2.465, 10.15, 12.189], [9.46, 7.758, 6.25], [7.476, 9.705, 14.676], [7.792, 2.586, 6.877], [8.871, 6.288, 6.03], [9.054, 0.684, 16.1], [8.433, 3.877, 15.929], [1.524, 6.774, 17.309], [8.246, 1.367, 5.887], [5.244, 9.692, 12.037], [8.867, 2.793, 8.088], [5.64, 0.574, 12.767], [2.251, 5.004, 8.961], [7.91, 5.144, 8.411], [0.316, 8.39, 11.074], [3.472, 9.816, 8.442], [10.426, 9.445, 9.928], [2.054, 4.556, 17.18], [2.606, 8.208, 19.136], [0.769, 9.998, 24.807], [5.243, 8.299, 19.063], [4.252, 2.413, 14.266], [2.09, 1.284, 19.842], [5.073, 6.558, 20.908], [6.011, 6.499, 24.81], [2.543, 9.821, 21.171], [2.854, 2.852, 16.195], [1.083, 8.247, 22.99], [8.826, 10.002, 24.758], [8.823, 6.506, 24.765], [-0.18, 0.382, 18.323], [0.319, 4.987, 16.261], [4.864, 1.25, 24.379], [3.614, 4.757, 22.797], [7.456, 6.503, 23.288], [7.786, 8.234, 19.245], [3.978, 8.237, 20.716], [3.613, 1.25, 22.792], [6.339, 4.752, 22.994], [6.399, 6.643, 19.218], [6.338, 1.251, 22.994], [2.515, 6.535, 21.171], [3.569, 6.51, 24.755], [7.998, 4.334, 18.818], [3.861, 5.121, 16.226], [4.867, 4.751, 24.382], [3.978, 1.099, 20.705], [6.337, 8.251, 22.997], [3.954, 4.836, 20.633], [1.086, 1.25, 22.99], [8.866, 1.251, 22.804], [8.825, 3.001, 24.759], [6.012, 10.001, 24.81], [1.084, 4.753, 22.985], [2.201, 9.999, 23.274], [3.57, 10.002, 24.747], [8.917, 1.224, 20.711], [1.267, 9.875, 19.573], [-0.379, 1.249, 24.385], [8.865, 4.753, 22.805], [4.863, 8.25, 24.383], [7.692, 1.289, 19.17], [-0.378, 4.75, 24.386], [-0.238, 6.462, 21.064], [-0.381, 8.248, 24.388], [-0.287, 10.119, 20.865], [0.768, 6.496, 24.808], [7.708, 10.007, 21.112], [0.768, 3.003, 24.801], [4.012, 7.88, 16.302], [2.775, 5.216, 18.98], [6.3, 2.896, 19.203], [2.204, 6.501, 23.277], [7.454, 10.001, 23.286], [3.571, 3.002, 24.746], [9.057, 4.746, 20.596], [6.012, 3.001, 24.806], [4.883, 2.926, 20.792], [5.083, 9.947, 20.984], [7.456, 3.001, 23.285], [9.127, 8.231, 20.689], [2.203, 3.002, 23.272], [5.478, 4.783, 19.26], [7.766, 3.04, 21.127], [8.866, 8.248, 22.804], [7.743, 6.315, 20.931], [1.198, 6.539, 19.597], [6.504, 9.971, 19.279], [3.613, 8.249, 22.794], [8.931, 6.481, 17.001], [6.898, 9.914, 17.286], [5.61, 2.949, 17.257], [9.507, 7.981, 11.912], [0.196, 10.393, 16.632], [5.144, 1.084, 19.074], [2.561, 8.373, 17.15], [2.274, 3.444, 20.999], [2.189, 0.851, 13.252], [1.035, 1.098, 15.623], [-0.085, 7.095, 16.12], [2.891, 1.422, 14.883], [-0.128, 5.108, 18.962], [1.096, 8.773, 15.921], [7.164, 0.712, 13.685], [5.13, 6.483, 15.817], [9.853, 5.483, 12.228], [6.254, 6.504, 17.155], [0.082, 8.211, 19.233], [5.304, 6.902, 14.009], [10.189, 6.989, 14.343], [1.331, 3.105, 18.304], [9.212, 4.767, 17.33], [4.758, 3.469, 15.843], [2.013, 10.122, 17.64], [7.992, 3.764, 13.217]]}, "run_times": ["melt and quench of 2 cells with the learned potential PET-MAD, 64 runs (170 atoms): 2,052 to 5,872 s each on 4 vCPUs (AMD EPYC, Intel Xeon).", "r²SCAN relaxation, 127 runs (170 atoms): 117 to 719 s each on 16 vCPUs (AMD EPYC, Intel Xeon).", "HSE06 single point, 4 runs (170 atoms): 478 to 1,026 s each on 16 vCPUs (AMD EPYC, Intel Xeon)."]}